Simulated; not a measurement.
{"formula": "CuAg6Au12", "space_group": "R-3", "property": "relaxed structure and formation energy", "method": {"name": "r²SCAN", "program": "dft", "known_error": "On alloys and other crystals with few anions or none in our tests, it missed measured formation enthalpies by 0.05 eV per atom and volumes by 1.5% on average. Its competing phases and elements may have used any of our builds. Put on one zero, their energies agreed within 0.13 meV per atom in nine of ten, but about one magnetic run in fifty ended in another state."}, "notes": ["A learned potential took the relaxation's first steps, and DFT finished it. No distortion of lower symmetry was looked for, except any that an order of spins or orbitals brings, so the crystal may be unstable against one.", "The values with spin–orbit coupling rest on a further run, with no atom moved. All the others leave it out.", "The hull is built from a list of measured and predicted phases of these elements, in the same method. Most of those were relaxed by a learned potential and then loosely by DFT, which in a few left the potential's cell as it was.", "In our tests the cohesive energies of 22 transition metals missed by 0.4 eV per atom on average, and a compound carries its elements' errors in proportion.", "The states at the Fermi level are averaged over about 0.1 eV.", "A label such as Au1 counts that element's sites, in the structure's order.", "The formation energy is relative to fcc Cu, fcc Ag and fcc Au.", "Our list of phases has no other structure of this formula, so none was compared."], "structure": {"cell": {"a": 12.562, "c": 7.152}, "sites": [["Cu", "3a", 0, 0, 0], ["Ag", "18f", 0.0178, 0.139, 0.6668], ["Au", "18f", 0.0346, 0.2809, 0.3313], ["Au", "18f", 0.0762, 0.5625, 0.668]], "relaxed_in": "r²SCAN", "before_relaxation": {"source": "a calculated one from the Alexandria database", "space_group": "R-3", "cell": {"a": 12.757, "c": 7.215}, "sites": [["Cu", "3a", 0, 0, 0], ["Ag", "18f", 0.0178, 0.139, 0.6673], ["Au", "18f", 0.0349, 0.2811, 0.3309], ["Au", "18f", 0.0758, 0.5625, 0.6678]]}}, "values": {"formation_energy_eV_per_atom": -0.033, "energy_above_hull_meV_per_atom": 33, "cohesive_energy_eV_per_atom": 3.31, "band_gap_eV": 0.0, "states_at_fermi_level_per_eV_per_atom": 0.28, "unenhanced_sommerfeld_coefficient_mJ_per_K2_per_mol_of_atoms": 0.65, "density_g_per_cm3": 15.67, "volume_Å3_per_atom": 17.15, "magnetic_order": "none", "formation_energy_with_spin_orbit_eV_per_atom": -0.033, "band_gap_with_spin_orbit_eV": 0.0, "states_at_fermi_level_with_spin_orbit_per_eV_per_atom": 0.28, "dimensions_of_bonding": 3, "is_polar": false, "nearest_neighbours_Å": {"Cu–Au": 2.81, "Ag–Ag": 2.85, "Ag–Au": 2.88}, "neighbours": {"Cu": "6 Au at 2.81 Å and 6 Ag at 2.90 Å [cuboctahedron]", "Ag": "4 Ag (2 at 2.85 and 2 at 2.90 Å), 7 Au at 2.88 to 2.96 Å and 1 Cu at 2.90 Å [cuboctahedron]", "Au1": "4 Ag at 2.88 to 2.93 Å and 8 Au at 2.88 to 2.95 Å [cuboctahedron]", "Au2": "1 Cu at 2.81 Å, 8 Au at 2.81 to 2.98 Å and 3 Ag (2 at 2.88 and 1 at 2.96 Å) [cuboctahedron]"}, "lowest_mixture_of_other_formulas": [{"formula": "Ag2Au3", "space_group": "P4/m", "share_of_atoms": 0.57, "formation_energy_eV_per_atom": -0.071, "structure_is_from": "OQMD"}, {"formula": "AgAu3", "space_group": "Pm-3m", "share_of_atoms": 0.298, "formation_energy_eV_per_atom": -0.06, "structure_is_from": "the Materials Project"}, {"formula": "Cu4AgAu5", "space_group": "P4/mmm", "share_of_atoms": 0.132, "formation_energy_eV_per_atom": -0.061, "structure_is_from": "Alexandria"}], "energy_above_that_mixture_meV_per_atom": 33}, "notes_on_the_results": {"notes": ["No lower state came from starting with parallel spins."]}, "run_times": {"relaxation_and_ground_state": ["The learned potential PET-MAD, first guess at the structure, which DFT may not use (19 atoms): 16 s on 4 vCPUs (AMD EPYC).", "r²SCAN single point, 2 runs (19 atoms): 26 s (28 k-points, spin-polarised) and 29 s (5×5×5 k-mesh, light settings) on 4 vCPUs (Intel Xeon).", "r²SCAN single point, 3 runs (19 atoms): from 21 s (5×5×5 k-mesh, spin-polarised, light settings) to 39 s (7×7×7 k-mesh) on 16 vCPUs (Intel Xeon), summing to 83 s.", "r²SCAN relaxation (19 atoms, 108 k-points, 5 steps): 19 s on 16 vCPUs (Intel Xeon).", "r²SCAN single point with band energies (19 atoms, 175 k-points, bands at 149 k-points): 43 s on 16 vCPUs (Intel Xeon).", "r²SCAN single point with density of states (19 atoms, 4×4×4 k-mesh, 8×8×8 k-mesh for the density of states): 31 s on 16 vCPUs (Intel Xeon).", "r²SCAN+SOC single point with density of states (19 atoms, 4×4×4 k-mesh, 8×8×8 k-mesh for the density of states): 1.9 min on 16 vCPUs (Intel Xeon).", "Together these used 82 vCPU-minutes."]}}